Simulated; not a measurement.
{"formula": "LiInPu2Cl8", "space_group": "P2/m", "property": "refractive index and optical absorption", "method": {"name": "r²SCAN+rVV10 by independent particles, moved to HSE06's gap, without excitons, local fields, phonons or spin–orbit coupling", "program": "dft", "known_error": "We have no test on magnets, and in our tests on 54 other crystals with direct gaps over 1.2 eV, it missed the refractive index measured below the gap by 3% on average."}, "notes": ["Spin–orbit coupling, which is left out, splits a partly filled f shell, and may change the gap and this spectrum markedly.", "The onsets share the error of HSE06's gap. We have no test on such magnets, and in our tests on four magnetic dioxides of actinides HSE06 missed the measured gap by 0.3 eV on average.", "Coordinates of k are in the reciprocal axes of the conventional cell.", "The remaining notes are on the crystal's structure and ground state.", "A partly filled 5f shell has several states in r²SCAN, and a calculation can end in one that is up to 0.1 eV per atom above the lowest, with another gap and another ranking of the magnetic orders.", "r²SCAN puts the filled 5f levels of plutonium too high and the empty ones too low, so the real gap may be much wider than r²SCAN's, as it was by 1.5 to 2 eV in our tests of three dioxides.", "With spin–orbit coupling a gap in r²SCAN+rVV10 is usually too narrow, so it needn't be nearer the real one than the gap without.", "r²SCAN+rVV10 can choose the wrong magnetic order, or give one to a crystal that really has none."], "caution": "Some of these results are doubtful; see the notes after them.", "structure": {"cell": {"a": 6.342, "b": 8.57, "c": 6.401, "beta": 94.41}, "sites": [["Li", "1a", 0, 0, 0], ["In", "1b", 0, 0.5, 0], ["Pu", "2l", 0.5, 0.2406, 0.5], ["Cl", "2m", 0.2648, 0, 0.6499], ["Cl", "2n", 0.2721, 0.5, 0.6165], ["Cl", "4o", 0.2466, 0.2123, 0.1496]], "relaxed_in": "r²SCAN+rVV10", "starting_structure": "a calculated one from the Alexandria database"}, "values": {"refractive_index_at_long_wavelengths": 1.83, "electronic_permittivity": 3.37, "refractive_index_at_589_nm": 1.89, "refractive_index_at_589_nm_by_polarisation": {"at 29° from a": 1.85, "at 34° from c": 1.9, "along b": 1.91}, "birefringence_at_long_wavelengths": 0.067, "birefringence_at_589_nm": 0.056, "abbe_number": null, "onset_of_direct_absorption_at_1_per_μm_eV": 2.54, "onset_above_band_gap_eV": 0.05, "onset_of_direct_absorption_at_10_per_μm_eV": 4.97, "direct_absorption_at_589_nm_per_μm": 0, "efficiency_of_an_ideal_solar_cell_0.5_μm_thick_by_direct_absorption_percent": 7.9}, "ground_state": {"method": "r²SCAN+rVV10", "program": "dft", "energy_above_hull_meV_per_atom": 103, "magnetic_order": "antiferromagnetic"}, "notes_on_the_results": {"notes": ["Every transition is moved up by 1.47 eV, which makes the least direct gap 2.53 eV, as in HSE06. The band gap in HSE06 is 2.49 eV, and without phonons nothing is absorbed between the two.", "The transition across r²SCAN+rVV10's least direct gap, at a point near k = (0.29, 0.5, −0.22), is forbidden or nearly so: its Kane energy 2|p|²/m is under 0.01 eV. No transition at that point up to 3.0 eV higher has a mean Kane energy of 1 eV.", "Some polarisation reaches 1 per μm at 2.53 eV, and each has done so by 3.31 eV. But they don't all reach it at once until 4.50 eV.", "Up to 10 eV, the mean ε₂, smoothed by 0.1 eV, has peaks of 3.7 at 5.6 eV, 4.1 at 8.0 eV and 3.6 at 8.7 eV.", "The mean index rises by 0.0949 from 656 to 486 nm, for an Abbe number of 9.4, which doesn't count, since the crystal absorbs at or near those wavelengths.", "Sunlight (AM1.5G) offers 6.3 mA/cm² above the band gap of 2.49 eV, of which a film 500 nm thick on a mirror, with no reflection at its front, absorbs 3.9. With only the radiative loss of a perfect absorber with that gap, a film's efficiency would be 7.9%. That is as uncertain as the absorption near the edge.", "The shift exceeds the gap that it corrects, so the strength of the absorption near the edge is uncertain. Where that absorption is strong, the index is uncertain too, even at long wavelengths. In a magnet one shift for all transitions is crude, and those within an ion's own shell, which colour many such crystals, are missing. With Pu, spin–orbit coupling could lower the edge by anything from almost nothing to about 1.2 eV, and no value from this spectrum is corrected for that. If p, d or f levels of Pu form a band edge, spin–orbit coupling mixes them, which can brighten a weak or forbidden transition, though not one that parity forbids, and can shrink the spread between polarisations. r²SCAN+rVV10 misplaces the f levels of Pu, so the transitions from or to them are unreliable.", "The remaining notes are on the crystal's structure and ground state.", "The ground state's moments on plutonium are the spins alone, without the orbital moments that spin–orbit coupling brings. The real moments on plutonium, and their order, may be quite different, or they may vanish."]}, "run_times": {"this_property": ["HSE06 single point with band energies, 2 runs (12 atoms, 24 k-points, bands at 5 k-points, spin-polarised): 5.1 to 6.7 min each on 16 vCPUs (Intel Xeon).", "PBEsol+U single point, 2 runs (12 atoms, 8 k-points, spin-polarised): 26 to 62 s each on 4 vCPUs (Intel Xeon).", "PBEsol+U search for the lowest filling of the orbitals (12 atoms, 8 k-points, spin-polarised, light settings): 94 s on 4 vCPUs (Intel Xeon).", "r²SCAN+rVV10 single point with independent-particle optics, 2 runs (12 atoms, 108 k-points, spin-polarised): 63 s (1 k-point for the optics, 44 empty bands) and 17 min (86 empty bands, k·p interpolation between the k-points) on 16 vCPUs.", "Together these used 8.1 vCPU-hours."]}}